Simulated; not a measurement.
{"formula": "VIr", "space_group": "Cmmm", "property": "magnetic ground state among collinear orders", "method": {"name": "r²SCAN", "program": "dft", "known_error": "On metals of V to Ni other than oxides and halides in our tests, it told rightly whether a magnet has a net moment or is an antiferromagnet in 82 of 96, made strong magnets' net moments 14% too large on average, and gave moments to 13 of 22 that have no magnetic order."}, "notes": ["The moments are spins alone, and a site's is that within a sphere whose radius is about 0.4 of its atom's shortest bond.", "The values with spin–orbit coupling rest on a further run, with no atom moved and the spins started along c. All the others leave it out."], "caution": "Some of these results are doubtful; see the notes after them.", "values": {"magnetic_order": "antiferromagnetic", "kind_of_order_is_decided_in_this_method": false, "net_moment_μB_per_formula_unit": 0.0, "site_moments_μB": {"V": [0.23, -0.23]}, "with_spin_orbit": {"sizes_of_spin_moments_μB": {"V": 0.22}}, "without_it_on_the_same_k_points": {"sizes_of_spin_moments_μB": {"V": 0.23}}, "list_of_orders": [{"order": "the ground state's order (spins opposed in all of the V–V pairs at 2.33 Å and all at 3.41 Å)", "energy_meV_per_magnetic_atom": -0.5}, {"order": "no moments", "energy_meV_per_magnetic_atom": 0}]}, "structure": {"cell": {"a": 5.745, "b": 6.731, "c": 2.811}, "sites": [["V", "4g", 0.2034, 0, 0], ["Ir", "4j", 0, 0.2832, 0.5]], "relaxed_in": "r²SCAN", "starting_structure": "a measured one from the Crystallography Open Database"}, "ground_state": {"method": "r²SCAN", "program": "dft", "energy_above_hull_meV_per_atom": 0}, "notes_on_the_results": {"notes": ["By their coarse meshes of k-points, the list's energies can be several meV off.", "The magnetic order is undecided, since the lowest states are too close to rank with confidence. The values are for one of them. Spins are opposed in all of the V–V pairs at 2.34 Å and in none at 2.81 Å. The spins form alternating (110) layers, 1.8 to 2.6 Å apart. DFT often gives a metal weak moments that the real one lacks, so this one's may not be real.", "This is the lowest state found from 13 collinear starts. The list's distances and energies, per V, are from rougher runs with fewer k-points, on the structure relaxed from parallel spins. With the two compared states relaxed and with the full k-points, this state lies 0.5 meV per V below the state without moments."]}}